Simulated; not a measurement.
{"formula": "BaMg(SO4)2", "space_group": "R-3", "property": "spin–orbit splittings at the band edges", "method": {"name": "r²SCAN with spin–orbit coupling", "program": "dft", "known_error": "In our tests on 11 semiconductors with no atom heavier than tellurium, r²SCAN's split-off energies were typically 5% under the measured ones (in Carrier and Wei, arXiv:cond-mat/0403409), while its gaps are usually too narrow, and its spin splittings have had only one test against measurement (Sakano et al., arXiv:1205.3005)."}, "notes": ["The bands, and so the gap, were made self-consistent with spin–orbit coupling, with no atom moved.", "The crystal has an inversion, which with time reversal keeps every level twofold, so no band's spins are split.", "Coordinates of k are in the reciprocal axes of the conventional cell.", "The remaining notes are on the crystal's structure and ground state.", "The gap in r²SCAN is typically 20 to 30% too narrow, by our tests."], "values": {"r²SCAN_gap_without_the_coupling_eV": 7.01, "r²SCAN_gap_with_the_coupling_eV": 7.0, "valence_top_at": "zone-boundary point k = (0, 0, 1.5)", "conduction_bottom_at": "Γ", "valence_spin_splitting_meV": 0, "valence_spin_splitting_coefficient_α_eV_Å": 0, "conduction_spin_splitting_meV": 0, "conduction_spin_splitting_coefficient_α_eV_Å": 0}, "structure": {"cell": {"a": 4.903, "c": 21.958}, "sites": [["Ba", "3a", 0, 0, 0], ["Mg", "3b", 0, 0, 0.5], ["S", "6c", 0, 0, 0.2431], ["O", "6c", 0, 0, 0.3109], ["O", "18f", 0.0249, 0.2986, 0.2227]], "relaxed_in": "r²SCAN", "starting_structure": "a calculated one from the Alexandria database"}, "ground_state": {"method": "r²SCAN", "program": "dft", "energy_above_hull_meV_per_atom": 5, "magnetic_order": "none"}, "notes_on_the_results": {"notes": ["Without the coupling, neither edge is a threefold level that lies clear of the other bands, so no split-off energy is given."]}, "run_times": {"this_property": ["r²SCAN+SOC single point with band energies (12 atoms, 81 k-points, with a search for the band edges over many further k-points): 12 s on 16 vCPUs (AMD EPYC)."]}}